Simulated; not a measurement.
{"subject": "a clean grain boundary", "material": "Cu (fcc)", "boundary": "Σ75 (7-51)[11-2] symmetric tilt boundary", "method": "Plane-wave PAW DFT in our DFT code, at 0 K, without vibrations or spin–orbit coupling. The cell is a periodic bicrystal of 58 atoms, with two equivalent boundaries about 12 Å apart. r²SCAN relaxed its atoms (to 0.01 eV/Å, from a shaken start in place of the program's test for saddles) and its third vector, with the other two held at r²SCAN's bulk lattice. The boundary's energy is the bicrystal's excess over the perfect crystal, on the same k-points in the plane. The work of separation is the energy to part one boundary into two faces in the same repeat, so it has no plastic work and no larger reconstruction. The faces are as the cut leaves them, and may keep part of the boundary. r²SCAN relaxed the faces on a coarser mesh, and their energy is on the bicrystal's. The values in PBEsol and RPBE are single points on r²SCAN's structures, scaled evenly to each method's own bulk volume. The bicrystal's mesh has 154 k-points, a Gaussian smearing of 0.15 eV is extrapolated to none, and the smooth cutoff's middle is 450 eV in r²SCAN, 450 eV in PBEsol and 450 eV in RPBE. The search for lower electronic states was on for these energies.", "search": "Potentials only proposed the structures. 1,177 trials, many with annealing, varied the grains' slide and the boundary's number of atoms, in repeats of up to 2 coincidence cells. Most ran on the learned potential NEP89, and the learned potential PET-MAD ranked the best. The first two searches, which were independent, ended on the same energy. No other form came close on the potential, and r²SCAN relaxed this one. The cut is the weakest that the potential found among 49 flat and wavy ones.", "lab_check": "This sort missed its lab check, of clean boundaries in metals. The median of three of our higher-energy boundaries stood for a polycrystal. The energies were measured hot, and ours are at 0 K. Works of separation are unchecked.", "our_tests": "These are of samples from all our crystals. Of 62 boundaries searched again, about three times as long and from other seeds, 4 fell by 3 to 5% in energy and no other by over 1%. In 30, grains 1.7 times as thick changed the energy by 1.3% on average (at most 6.5%), and the excess volume by 0.03 Å (10% of its mean). Relaxing 13 again, with no symmetry and the program's own tolerances and test for saddles, left 12 within 0.5%, while one grain of the other transformed. On six, VASP's r²SCAN was within 3% of our DFT code's in the work of separation, and in the energy within 4%, or 0.003 J/m² for a twin of 0.02.", "geometry": {"relation": "The upper grain is the lower one turned by 180° about the boundary's normal.", "disorientation_deg": 23.1, "lower_grain's_directions": {"x": "[11-2]", "y": "[354]"}, "r²SCAN_lattice_constants_A": [3.576, 3.576, 3.576], "in_series": ["symmetric tilt about [11-2], at 23.1° (the tilt angle, which is 0° on (1-10))"]}, "boundary_energy_J_m2": {"r²SCAN": 0.715, "PBEsol": 0.738, "RPBE": 0.577}, "work_of_separation_J_m2": {"r²SCAN": 3.1, "PBEsol": 3.27, "RPBE": 2.19}, "agreement": "The methods agree on the sign of the boundary's energy, and span 23% of r²SCAN's value. The methods agree on the sign of the work of separation, and span 35% of r²SCAN's value.", "r²SCAN_form": {"about": "A bond joins atoms within 3.05 Å. An atom is disturbed if its nearest shells, of twelve or more atoms, lie, as a root mean square, over a tenth of the shortest bond from their places in either grain. A hole's radius is the distance from its middle to the nearest nucleus. Counts are for one boundary.", "excess_volume_A3_per_A2": 0.24, "repeat_in_coincidence_cells": 1, "repeat's_area_A2": 27.7, "the_boundary's_plane_is": "no mirror or glide plane", "disturbed_atoms_per_nm2": 50.6, "net_bonds_missing_per_nm2": 3.6, "bonds_cut_in_separation_per_nm2": 65.0, "shortest_distances_A": {"bicrystal": {"Cu–Cu": 2.36}, "bulk": {"Cu–Cu": 2.53}}, "roomiest_hole's_radius_A": {"bicrystal": 1.78, "bulk": 1.79}}, "r²SCAN_sites": {"about": "The 12 most disturbed of the boundary's unlike sites, and then the bulk's.", "columns": ["element", "height_over_the_boundary_A", "in_each_repeat", "bonds", "shortest_bond_A", "mean_bond_A", "voronoi_volume_A3", "bader_charge_e"], "rows": [["Cu", -0.37, 1, 12, 2.36, 2.54, 11.3, -0.03], ["Cu", 0.81, 1, 12, 2.36, 2.54, 11.3, -0.03], ["Cu", -0.44, 1, 12, 2.43, 2.62, 12.6, 0.03], ["Cu", 0.98, 1, 12, 2.43, 2.62, 12.6, 0.03], ["Cu", -1.55, 1, 11, 2.36, 2.49, 11.3, -0.03], ["Cu", 1.99, 1, 11, 2.36, 2.49, 11.2, -0.03], ["Cu", -0.4, 1, 12, 2.5, 2.56, 11.8, 0.01], ["Cu", -1.85, 1, 13, 2.44, 2.64, 12.4, 0.03], ["Cu", 0.88, 1, 12, 2.5, 2.55, 11.8, 0.01], ["Cu", -2.73, 1, 11, 2.37, 2.49, 11.2, -0.03], ["Cu", 2.38, 1, 13, 2.44, 2.64, 12.4, 0.03], ["Cu", -1.68, 1, 12, 2.5, 2.55, 11.7, 0.0], ["Cu", "bulk", null, 12, 2.53, 2.53, 11.4, 0.0]]}, "r²SCAN_structure": {"about": "The relaxed bicrystal, in Cartesian Å. One boundary lies at z = 12.21, and the other at about 0.", "cell": [[4.379, 0.0, 0.0], [-2.19, 6.321, 0.0], [0.0, 0.0, 24.419]], "atoms": ["Cu 0.15 2.93 0.81", "Cu 1.77 5.05 0.88", "Cu 1.26 0.77 0.98", "Cu 2.40 2.86 1.99", "Cu -0.41 4.94 2.16", "Cu 3.40 0.66 2.38", "Cu 0.29 2.69 3.18", "Cu 1.79 4.77 3.43", "Cu 1.16 0.46 3.73", "Cu 2.53 2.46 4.36", "Cu -0.40 4.53 4.67", "Cu 3.31 0.21 5.05", "Cu 0.38 2.21 5.56", "Cu 1.80 4.28 5.89", "Cu -1.10 6.27 6.35", "Cu 2.58 1.95 6.78", "Cu -0.37 4.02 7.11", "Cu 1.06 6.01 7.65", "Cu 0.40 1.70 8.01", "Cu 1.86 3.77 8.30", "Cu -1.17 5.78 8.98", "Cu 2.59 1.48 9.26", "Cu -0.26 3.56 9.48", "Cu 0.96 5.61 10.36", "Cu 0.41 1.33 10.53", "Cu 2.00 3.43 10.66", "Cu -1.28 5.53 11.77", "Cu 2.61 1.26 11.81", "Cu -0.14 3.39 11.84", "Cu 2.04 3.39 13.02", "Cu 0.42 1.27 13.09", "Cu 0.93 5.55 13.19", "Cu -0.21 3.47 14.20", "Cu 2.60 1.38 14.37", "Cu -1.21 5.66 14.59", "Cu 1.90 3.63 15.39", "Cu 0.40 1.55 15.64", "Cu 1.03 5.86 15.94", "Cu -0.34 3.86 16.57", "Cu 2.59 1.79 16.88", "Cu -1.12 6.11 17.26", "Cu 1.81 4.11 17.77", "Cu 0.39 2.04 18.10", "Cu 3.29 0.05 18.56", "Cu -0.39 4.37 18.99", "Cu 2.56 2.30 19.32", "Cu 1.13 0.31 19.86", "Cu 1.79 4.62 20.22", "Cu 0.33 2.55 20.51", "Cu 3.36 0.54 21.19", "Cu -0.40 4.84 21.47", "Cu 2.45 2.76 21.69", "Cu 1.23 0.71 22.57", "Cu 1.78 4.99 22.74", "Cu 0.19 2.89 22.87", "Cu 3.47 0.79 23.98", "Cu -0.42 5.07 24.02", "Cu 2.33 2.93 24.05"]}, "run_times": ["search for the boundary's low forms, on the learned potential NEP89 (in LAMMPS) and the learned potential PET-MAD, 2 runs: 268 to 511 s each on 16 vCPUs (AMD EPYC, Intel Xeon).", "r²SCAN relaxation of the bulk, in our DFT code (1 atoms): 13 s on 16 vCPUs (AMD EPYC).", "r²SCAN relaxation of one form of the boundary, with single points of it and of the perfect crystal, in our DFT code (58 atoms): 223 s on 16 vCPUs (AMD EPYC).", "r²SCAN single points of the bicrystal and the perfect crystal, in our DFT code (58 atoms): 785 s on 16 vCPUs (AMD EPYC).", "search for the weakest cut, on the learned potential PET-MAD (58 atoms): 51 s on 16 vCPUs (AMD EPYC).", "r²SCAN relaxation and single point of the cleaved cell, in our DFT code (58 atoms): 636 s on 16 vCPUs (AMD EPYC).", "PBEsol relaxation of the bulk, in our DFT code (1 atoms): 12 s on 16 vCPUs (AMD EPYC).", "PBEsol single points of the bicrystal and the perfect crystal, in our DFT code (58 atoms): 297 s on 16 vCPUs (AMD EPYC).", "PBEsol single point of the cleaved cell, in our DFT code (58 atoms): 545 s on 16 vCPUs (AMD EPYC).", "RPBE relaxation of the bulk, in our DFT code (1 atoms): 13 s on 16 vCPUs (AMD EPYC).", "RPBE single points of the bicrystal and the perfect crystal, in our DFT code (58 atoms): 260 s on 16 vCPUs (AMD EPYC).", "RPBE single point of the cleaved cell, in our DFT code (58 atoms): 311 s on 16 vCPUs (AMD EPYC)."]}